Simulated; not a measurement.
{"formula": "V6AuAl", "space_group": "Pm-3", "property": "Bader charges", "method": {"name": "r²SCAN, with Bader's analysis of the density", "program": "our DFT code", "known_error": "In our tests on over 100 crystals, our DFT code's and VASP's mean charges of an element differed by 0.01 e in the median, and by about 0.3 e at most, in perchlorates, where our DFT code's match a calculation with all the electrons."}, "notes": ["A Bader charge is not an oxidation state: in a salt it's usually smaller, and in an alloy it also counts how the atoms share the space.", "Our own script averages the atoms' charges, and gives any maximum of the density on a bond between two like atoms of a non-metal or metalloid to those atoms.", "Electrons between the atoms, as in an electride, count as an atom's unless the density has a maximum there.", "The values leave out spin–orbit coupling.", "The remaining notes are on the crystal's structure and ground state.", "r²SCAN can give a metal moments that are too large, or that the real one lacks, and can choose the wrong order."], "caution": "The crystal's structure or ground state is in some doubt; see the notes after the results.", "structure": {"cell": {"a": 4.85}, "sites": [["V", "6f", 0.2521, 0, 0.5], ["Au", "1a", 0, 0, 0], ["Al", "1b", 0.5, 0.5, 0.5]], "relaxed_in": "r²SCAN", "starting_structure": "a calculated one from the Open Quantum Materials Database"}, "values": {"mean_charges_e": {"V": 0.41, "Au": -2.04, "Al": -0.41}, "mean_basin_volumes_Å3": {"V": 12.7, "Au": 22.6, "Al": 15.3}}, "ground_state": {"method": "r²SCAN", "program": "our DFT code", "energy_above_hull_meV_per_atom": 39, "magnetic_order": "antiferromagnetic"}, "notes_on_the_results": {"notes": ["The remaining notes are on the crystal's structure and ground state.", "In its magnetic order, a distortion strains the crystal by up to 1.0% and shifts atoms by up to 0.03 Å, which is averaged out in the structure that is given."]}, "run_times": {"this_property": ["Our DFT code, r²SCAN single point with Bader charges (8 atoms, 864 k-points, spin-polarised): 64 s on 16 vCPUs (AMD EPYC)."]}}